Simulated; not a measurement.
{"formula": "MnCoGe", "space_group": "P-62m", "property": "electric field gradients and quadrupole couplings", "method": {"name": "r²SCAN", "program": "dft", "known_error": "In our tests on 74 crystals, none a known magnet or with a U, 83 quadrupole couplings lay typically 10% from the measured ones, but small ones can be far off, and in four salts with nearly degenerate d orbitals Fe's Mössbauer splittings were mostly 1.6 to 3 times too large."}, "notes": ["The gradients are for atoms at rest. Vzz is the tensor's principal value of largest size. A coupling is the size of eQVzz/h, for the isotope's tabulated quadrupole moment Q (Stone, IAEA, INDC(NDS)-0833, 2021). A site's number counts its element's sites in the structure's order.", "The gradients are those of the magnetic state, whose order, uneven filling of the orbitals or slight distortion can give a site a gradient or an asymmetry that the structure's symmetry forbids. Where it makes a site's atoms differ, the largest is given. An NQR line leaves out the hyperfine field of that order, which would split it.", "The remaining notes are on the crystal's structure and ground state.", "r²SCAN can give a metal moments that are too large, or that the real one lacks, and can choose the wrong order.", "r²SCAN's large moments on Mn made several metals' volumes over 5% too large in our tests."], "caution": "Some of these results are doubtful; see the notes after them.", "values": {"sites": {"Mn": {"Vzz_1e21_V_per_m2": -1.12, "asymmetry": 0.56, "isotope": "55Mn", "quadrupole_coupling_size_MHz": 8.93, "highest_NQR_line_MHz": 2.54}, "Co": {"Vzz_1e21_V_per_m2": 3.95, "asymmetry": 0.62, "Vzz_axis": "along c", "isotope": "59Co", "quadrupole_coupling_size_MHz": 40.2, "highest_NQR_line_MHz": 8.25}, "Ge1": {"Vzz_1e21_V_per_m2": -0.68, "asymmetry": 0.0, "isotope": "73Ge", "quadrupole_coupling_size_MHz": 3.22, "highest_NQR_line_MHz": 0.537}, "Ge2": {"Vzz_1e21_V_per_m2": 4.91, "asymmetry": 0.0, "isotope": "73Ge", "quadrupole_coupling_size_MHz": 23.3, "highest_NQR_line_MHz": 3.88}}}, "structure": {"cell": {"a": 6.469, "c": 3.261}, "sites": [["Mn", "3f", 0.4007, 0, 0], ["Co", "3g", 0.74, 0, 0.5], ["Ge", "1a", 0, 0, 0], ["Ge", "2d", "1/3", "2/3", 0.5]], "relaxed_in": "r²SCAN", "starting_structure": "a calculated one from the Alexandria database"}, "ground_state": {"method": "r²SCAN", "program": "dft", "energy_above_hull_meV_per_atom": 0, "magnetic_order": "ferromagnetic"}, "notes_on_the_results": {"notes": ["By Löwdin's projections, Co's d orbitals hold 7.92 electrons, and dxy + dx²−y² − (dxz + dyz)/2 − dz² is +0.08, with z along the axis of Vzz. These counts move charge from anions to cations, so they compare only between sites with like neighbours, and to about 0.03 electron. A positive imbalance makes Vzz more positive, but uneven p orbitals, which aren't counted, often outweigh it.", "At Mn, Ge1 and Ge2, a coarser mesh of k-points may change the gradient by up to a quarter, or by 0.04 × 10²¹ V/m² where it is small."]}, "run_times": {"this_property": ["r²SCAN single point with electric field gradients, 2 runs (9 atoms, spin-polarised): 76 s (2,000 k-points) and 2.2 min (4,225 k-points) on 16 vCPUs (AMD EPYC).", "r²SCAN single point (9 atoms, 960 k-points, spin-polarised): 3.0 min on 4 vCPUs (AMD EPYC).", "Together these used 67 vCPU-minutes."]}}